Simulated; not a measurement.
{"formula": "CaRhPtGa2", "space_group": "I-4m2", "property": "Bader charges", "method": {"name": "r²SCAN, with Bader's analysis of the density", "program": "our DFT code", "known_error": "In our tests on over 100 crystals, our DFT code's and VASP's mean charges of an element differed by 0.01 e in the median, and by about 0.3 e at most, in perchlorates, where our DFT code's match a calculation with all the electrons."}, "notes": ["A Bader charge is not an oxidation state: in a salt it's usually smaller, and in an alloy it also counts how the atoms share the space.", "Our own script averages the atoms' charges, and gives any maximum of the density on a bond between two like atoms of a non-metal or metalloid to those atoms.", "Electrons between the atoms, as in an electride, count as an atom's unless the density has a maximum there.", "The values leave out spin–orbit coupling."], "values": {"mean_charges_e": {"Ca": 1.44, "Rh": -0.65, "Pt": -1.11, "Ga": 0.16}, "mean_basin_volumes_Å3": {"Ca": 13.7, "Rh": 20.6, "Pt": 23.8, "Ga": 16.6}}, "structure": {"cell": {"a": 4.183, "c": 10.429}, "sites": [["Ca", "2a", 0, 0, 0], ["Rh", "2c", 0, 0.5, 0.25], ["Pt", "2d", 0, 0.5, 0.75], ["Ga", "4e", 0, 0, 0.3765]], "relaxed_in": "r²SCAN", "starting_structure": "a calculated one from the Alexandria database"}, "ground_state": {"method": "r²SCAN", "program": "our DFT code", "energy_above_hull_meV_per_atom": 31, "magnetic_order": "none"}, "run_times": {"this_property": ["Our DFT code, r²SCAN single point with Bader charges (5 atoms, 972 k-points): 29 s on 4 vCPUs (Intel Xeon)."]}}